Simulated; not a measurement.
{"series": "The ions of ZrHₙCl, in the gas", "what_changes": "the number of H ligands, n", "about": "These values are gathered from the members' own records, and the series may have further members that aren't given here. A pair of members is compared in the methods that have both. The methods disagree on it if two put it in opposite orders, each by more than any stated margin, and it's otherwise too close to tell if one is within that margin. Signs are counted likewise. A percentage is null where the mean size is within the margin. Agreement between methods doesn't show that they're right.", "quantities": [{"quantity": "the vertical ionisation energy, in eV", "methods_and_checks": ["Single points in PySCF, in a triple-zeta basis with diffuse functions (quadruple zeta for CCSD(T)), on ωB97X-D3(BJ) structures, with a shared spin–orbit shift and, unless the value is vertical, zero-point energy. A member may never have been made. The check that follows covers only the members that are marked as within it. On 24 measured vertical ionisation energies of transition metals' compounds (d⁰ and d¹⁰ halides and oxides, metallocenes and two carbonyls), ωB97M-V is off by a mean of 0.22 eV (2.3%), which passes the limit of 5% that was set beforehand, as do its trends."], "members": [{"member": "ZrCl", "note": "It's within the check. The doublet of ZrCl lies too close to its quartet to be sure of its spin.", "ωB97M-V": 6.63, "PBE0-D3(BJ)": 6.76, "r²SCAN-D4": 6.79, "B2GP-PLYP-D3(BJ)": 6.58, "CCSD(T)": 6.61}, {"member": "ZrHCl", "ωB97M-V": 7.17, "PBE0-D3(BJ)": 7.3, "r²SCAN-D4": 7.36, "B2GP-PLYP-D3(BJ)": 7.25, "CCSD(T)": 7.27}, {"member": "ZrH2Cl", "note": "ZrH2Cl keeps 1 imaginary mode, of up to 67i cm⁻¹, which pushing the atoms that way didn't remove.", "ωB97M-V": 7.89, "PBE0-D3(BJ)": 7.9, "r²SCAN-D4": 7.89, "B2GP-PLYP-D3(BJ)": 7.92, "CCSD(T)": 7.91}, {"member": "ZrH3Cl", "ωB97M-V": 11.12, "PBE0-D3(BJ)": 10.8, "r²SCAN-D4": 10.62, "B2GP-PLYP-D3(BJ)": 11.06, "CCSD(T)": 11.07}], "agreement": {"margin": 0.05, "all methods": {"on_each_member's_sign": {"agree": 4, "disagree": 0}, "on_each_pair's_order": {"agree": 6, "disagree": 0}}, "PBE0-D3(BJ) against ωB97M-V": {"on_each_member's_sign": {"agree": 4, "disagree": 0}, "on_each_pair's_order": {"agree": 6, "disagree": 0}, "mean_difference": -0.0125, "mean_absolute_difference_as_percent_of_the_mean_size": 1.8, "mean_absolute_difference_in_changes_between_members_as_percent_of_their_mean_size": 10.4}, "r²SCAN-D4 against ωB97M-V": {"on_each_member's_sign": {"agree": 4, "disagree": 0}, "on_each_pair's_order": {"agree": 6, "disagree": 0}, "mean_difference": -0.0375, "mean_absolute_difference_as_percent_of_the_mean_size": 2.6, "mean_absolute_difference_in_changes_between_members_as_percent_of_their_mean_size": 15.7}, "B2GP-PLYP-D3(BJ) against ωB97M-V": {"on_each_member's_sign": {"agree": 4, "disagree": 0}, "on_each_pair's_order": {"agree": 6, "disagree": 0}, "mean_difference": 0.0, "mean_absolute_difference_as_percent_of_the_mean_size": 0.7, "mean_absolute_difference_in_changes_between_members_as_percent_of_their_mean_size": 3.5}, "CCSD(T) against ωB97M-V": {"on_each_member's_sign": {"agree": 4, "disagree": 0}, "on_each_pair's_order": {"agree": 6, "disagree": 0}, "mean_difference": 0.0125, "mean_absolute_difference_as_percent_of_the_mean_size": 0.6, "mean_absolute_difference_in_changes_between_members_as_percent_of_their_mean_size": 3.5}}}, {"quantity": "the adiabatic ionisation energy, in eV", "methods_and_checks": ["Single points in PySCF, in a triple-zeta basis with diffuse functions (quadruple zeta for CCSD(T)), on ωB97X-D3(BJ) structures, with a shared spin–orbit shift and, unless the value is vertical, zero-point energy. A member may never have been made. Each ion has the lowest form that any start reached. Other isomers weren't searched for, and may lie lower. The check that follows covers only the members that are marked as within it. On 23 measured adiabatic ionisation energies of transition metals' compounds (small oxides, carbonyls, Cp compounds and three monofluorides), ωB97M-V is off by a mean of 0.22 eV (2.9%), which passes the limit of 5% that was set beforehand, as do its trends."], "members": [{"member": "ZrCl", "note": "The doublet of ZrCl lies too close to its quartet to be sure of its spin.", "ωB97M-V": 6.52, "PBE0-D3(BJ)": 6.62, "r²SCAN-D4": 6.67, "B2GP-PLYP-D3(BJ)": 6.46, "CCSD(T)": 6.48}, {"member": "ZrHCl", "ωB97M-V": 7.01, "PBE0-D3(BJ)": 7.08, "r²SCAN-D4": 7.1, "B2GP-PLYP-D3(BJ)": 7.02, "CCSD(T)": 7.02}, {"member": "ZrH2Cl", "note": "ZrH2Cl keeps 1 imaginary mode, of up to 67i cm⁻¹, which pushing the atoms that way didn't remove.", "ωB97M-V": 7.49, "PBE0-D3(BJ)": 7.48, "r²SCAN-D4": 7.48, "B2GP-PLYP-D3(BJ)": 7.49, "CCSD(T)": 7.49}, {"member": "ZrH3Cl", "note": "ZrH3Cl⁺ has 1 new H–H contact at a bonding distance (0.78 Å). So this value isn't comparable with an intact ion's.", "ωB97M-V": 8.29, "PBE0-D3(BJ)": 8.19, "r²SCAN-D4": 8.2, "B2GP-PLYP-D3(BJ)": 8.27, "CCSD(T)": 8.35}], "agreement": {"margin": 0.05, "all methods": {"on_each_member's_sign": {"agree": 4, "disagree": 0}, "on_each_pair's_order": {"agree": 6, "disagree": 0}}, "PBE0-D3(BJ) against ωB97M-V": {"on_each_member's_sign": {"agree": 4, "disagree": 0}, "on_each_pair's_order": {"agree": 6, "disagree": 0}, "mean_difference": 0.015, "mean_absolute_difference_as_percent_of_the_mean_size": 1.0, "mean_absolute_difference_in_changes_between_members_as_percent_of_their_mean_size": 11.7}, "r²SCAN-D4 against ωB97M-V": {"on_each_member's_sign": {"agree": 4, "disagree": 0}, "on_each_pair's_order": {"agree": 6, "disagree": 0}, "mean_difference": 0.035, "mean_absolute_difference_as_percent_of_the_mean_size": 1.2, "mean_absolute_difference_in_changes_between_members_as_percent_of_their_mean_size": 14.2}, "B2GP-PLYP-D3(BJ) against ωB97M-V": {"on_each_member's_sign": {"agree": 4, "disagree": 0}, "on_each_pair's_order": {"agree": 6, "disagree": 0}, "mean_difference": -0.0175, "mean_absolute_difference_as_percent_of_the_mean_size": 0.3, "mean_absolute_difference_in_changes_between_members_as_percent_of_their_mean_size": 4.0}, "CCSD(T) against ωB97M-V": {"on_each_member's_sign": {"agree": 4, "disagree": 0}, "on_each_pair's_order": {"agree": 6, "disagree": 0}, "mean_difference": 0.0075, "mean_absolute_difference_as_percent_of_the_mean_size": 0.4, "mean_absolute_difference_in_changes_between_members_as_percent_of_their_mean_size": 5.4}}}, {"quantity": "the adiabatic electron affinity, in eV", "methods_and_checks": ["Single points in PySCF, in a triple-zeta basis with diffuse functions (quadruple zeta for CCSD(T)), on ωB97X-D3(BJ) structures, with a shared spin–orbit shift and, unless the value is vertical, zero-point energy. A member may never have been made. Each ion has the lowest form that any start reached. Other isomers weren't searched for, and may lie lower. The check that follows covers only the members that are marked as within it. On 36 measured adiabatic electron affinities of transition metals' compounds (mostly oxides and carbonyls, with only two halides), ωB97M-V is off by a mean of 0.20 eV (9.8%), which passes the limit of 12% that was set beforehand, as do its trends."], "members": [{"member": "ZrCl", "note": "The doublet of ZrCl lies too close to its quartet to be sure of its spin. In the reference determinant of B2GP-PLYP-D3(BJ), ZrCl⁻ is a mixture of spins (⟨S²⟩ is 2.22, against 2.00 for a pure triplet), which makes B2GP-PLYP-D3(BJ) less sure.", "ωB97M-V": 1.13, "PBE0-D3(BJ)": 0.95, "r²SCAN-D4": 0.9, "B2GP-PLYP-D3(BJ)": 1.08, "CCSD(T)": 1.3}, {"member": "ZrHCl", "ωB97M-V": 1.12, "PBE0-D3(BJ)": 0.92, "r²SCAN-D4": 0.95, "B2GP-PLYP-D3(BJ)": 1.05, "CCSD(T)": 1.22}, {"member": "ZrH2Cl", "note": "ZrH2Cl keeps 1 imaginary mode, of up to 67i cm⁻¹, which pushing the atoms that way didn't remove. The singlet of ZrH2Cl⁻ lies too close to its triplet to be sure of its spin.", "ωB97M-V": 1.06, "PBE0-D3(BJ)": 1.11, "r²SCAN-D4": 1.14, "B2GP-PLYP-D3(BJ)": 0.97, "CCSD(T)": 1.03}, {"member": "ZrH3Cl", "ωB97M-V": 1.2, "PBE0-D3(BJ)": 1.16, "r²SCAN-D4": 1.16, "B2GP-PLYP-D3(BJ)": 1.09, "CCSD(T)": 1.15}], "agreement": {"margin": 0.05, "all methods": {"on_each_member's_sign": {"agree": 4, "disagree": 0}, "on_each_pair's_order": {"agree": 0, "disagree": 4, "too_close_to_tell": 2}}, "PBE0-D3(BJ) against ωB97M-V": {"on_each_member's_sign": {"agree": 4, "disagree": 0}, "on_each_pair's_order": {"agree": 2, "disagree": 2, "too_close_to_tell": 2}, "mean_difference": -0.0925, "mean_absolute_difference_as_percent_of_the_mean_size": 10.4, "mean_absolute_difference_in_changes_between_members_as_percent_of_their_mean_size": 207.0}, "r²SCAN-D4 against ωB97M-V": {"on_each_member's_sign": {"agree": 4, "disagree": 0}, "on_each_pair's_order": {"agree": 2, "disagree": 2, "too_close_to_tell": 2}, "mean_difference": -0.09, "mean_absolute_difference_as_percent_of_the_mean_size": 11.5, "mean_absolute_difference_in_changes_between_members_as_percent_of_their_mean_size": 246.5}, "B2GP-PLYP-D3(BJ) against ωB97M-V": {"on_each_member's_sign": {"agree": 4, "disagree": 0}, "on_each_pair's_order": {"agree": 3, "disagree": 0, "too_close_to_tell": 3}, "mean_difference": -0.08, "mean_absolute_difference_as_percent_of_the_mean_size": 7.1, "mean_absolute_difference_in_changes_between_members_as_percent_of_their_mean_size": 46.5}, "CCSD(T) against ωB97M-V": {"on_each_member's_sign": {"agree": 4, "disagree": 0}, "on_each_pair's_order": {"agree": 3, "disagree": 2, "too_close_to_tell": 1}, "mean_difference": 0.0475, "mean_absolute_difference_as_percent_of_the_mean_size": 7.8, "mean_absolute_difference_in_changes_between_members_as_percent_of_their_mean_size": 183.7}}}, {"quantity": "the peak of the total cross section for ionisation by electrons, in Å²", "methods_and_checks": ["The binary-encounter-Bethe (BEB) model, on PySCF's Hartree–Fock orbitals with its threshold moved to DFT's ionisation energy, or on G₀W₀'s levels from ωB97X-D3(BJ). Both have core potentials beyond Ne. On 1 measured peak cross section of a transition metal's compound, BEB on Hartree–Fock's levels is off by 0.30 Å² (2.0%), but that is too few to judge."], "members": [{"member": "ZrCl", "note": "The doublet of ZrCl lies too close to its quartet to be sure of its spin.", "BEB on Hartree–Fock's levels": 10.3, "BEB on G₀W₀'s levels": 10.7}, {"member": "ZrHCl", "BEB on Hartree–Fock's levels": 9.06, "BEB on G₀W₀'s levels": 10.1}, {"member": "ZrH2Cl", "note": "ZrH2Cl keeps 1 imaginary mode, of up to 67i cm⁻¹, which pushing the atoms that way didn't remove.", "BEB on Hartree–Fock's levels": 8.87, "BEB on G₀W₀'s levels": 9.74}, {"member": "ZrH3Cl", "BEB on Hartree–Fock's levels": 9.0, "BEB on G₀W₀'s levels": 9.64}], "agreement": {"BEB on G₀W₀'s levels against BEB on Hartree–Fock's levels": {"on_each_member's_sign": {"agree": 4, "disagree": 0}, "on_each_pair's_order": {"agree": 5, "disagree": 1}, "mean_difference": 0.737, "mean_absolute_difference_as_percent_of_the_mean_size": 7.9, "mean_absolute_difference_in_changes_between_members_as_percent_of_their_mean_size": 49.4}}}, {"quantity": "the mean static electronic polarisability, in Å³", "methods_and_checks": ["ωB97M-V without its VV10 term, in PySCF, with all electrons in x2c-TZVPPall and diffuse functions. The polarisability is the electronic part alone, from the dipole in small static fields. The check that follows covers only the members that are marked as within it. On 16 measured polarisabilities (of hydrides, halides, three metallocenes and OsO4), ωB97M-V is off by a mean of 0.31 Å³ (3.6%), which passes the limit of 6% that was set beforehand, as do its trends."], "members": [{"member": "ZrCl", "note": "The doublet of ZrCl lies too close to its quartet to be sure of its spin.", "ωB97M-V": 17.8}, {"member": "ZrHCl", "ωB97M-V": 13.4}, {"member": "ZrH2Cl", "note": "ZrH2Cl keeps 1 imaginary mode, of up to 67i cm⁻¹, which pushing the atoms that way didn't remove.", "ωB97M-V": 10.3}, {"member": "ZrH3Cl", "ωB97M-V": 9.29}]}]}